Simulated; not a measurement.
{"formula": "ScCu2Zn4", "space_group": "I4/mmm", "property": "relaxed structure and formation energy", "method": {"name": "r²SCAN", "program": "dft", "known_error": "On alloys and other crystals with few anions or none in our tests, it missed measured formation enthalpies by 0.05 eV per atom and volumes by 1.5% on average. Its competing phases and elements may have used any of our builds. Put on one zero, their energies agreed within 0.13 meV per atom in nine of ten, but about one magnetic run in fifty ended in another state."}, "notes": ["A learned potential took the relaxation's first steps, and DFT finished it. No distortion of lower symmetry was looked for, except any that an order of spins or orbitals brings, so the crystal may be unstable against one.", "The hull is built from a list of measured and predicted phases of these elements, in the same method. Most of those were relaxed by a learned potential and then loosely by DFT, which in a few left the potential's cell as it was.", "In our tests the cohesive energies of 22 transition metals missed by 0.4 eV per atom on average, and a compound carries its elements' errors in proportion.", "The states at the Fermi level are averaged over about 0.1 eV.", "The formation energy is relative to hcp Sc (ferromagnetic in r²SCAN, unlike the real metal; the moments lower that metal by about 40 meV per Sc atom), fcc Cu and hcp Zn.", "Our list of phases has no other structure of this formula, so none was compared."], "structure": {"cell": {"a": 6.366, "c": 4.909}, "sites": [["Sc", "2a", 0, 0, 0], ["Cu", "4d", 0, 0.5, 0.25], ["Zn", "8h", 0.305, 0.305, 0]], "relaxed_in": "r²SCAN", "before_relaxation": {"source": "a calculated one from the Alexandria database", "space_group": "I4/mmm", "cell": {"a": 6.485, "c": 4.93}, "sites": [["Sc", "2a", 0, 0, 0], ["Cu", "4d", 0, 0.5, 0.25], ["Zn", "8h", 0.3047, 0.3047, 0]]}}, "values": {"formation_energy_eV_per_atom": -0.242, "energy_above_hull_meV_per_atom": 17, "cohesive_energy_eV_per_atom": 2.77, "band_gap_eV": 0.0, "states_at_fermi_level_per_eV_per_atom": 0.32, "unenhanced_sommerfeld_coefficient_mJ_per_K2_per_mol_of_atoms": 0.75, "density_g_per_cm3": 7.24, "volume_Å3_per_atom": 14.21, "magnetic_order": "none", "dimensions_of_bonding": 3, "is_polar": false, "nearest_neighbours_Å": {"Cu–Cu": 2.45, "Zn–Zn": 2.48, "Sc–Zn": 2.75}, "neighbours": {"Sc": "12 Zn (4 at 2.75 and 8 at 3.02 Å)", "Cu": "2 Cu at 2.45 Å and 8 Zn at 2.61 Å", "Zn": "4 Zn (2 at 2.48 and 2 at 2.65 Å), 4 Cu at 2.61 Å and 3 Sc (1 at 2.75 and 2 at 3.02 Å)"}, "shortest_distances_of_other_pairs_Å": {"Sc–Cu": 3.41}, "lowest_mixture_of_other_formulas": [{"formula": "Sc6Cu7Zn16", "space_group": "Fm-3m", "share_of_atoms": 0.482, "formation_energy_eV_per_atom": -0.318, "structure_is_by_analogy": true}, {"formula": "ScCu4Zn8", "space_group": "I4/mmm", "share_of_atoms": 0.481, "formation_energy_eV_per_atom": -0.201, "structure_is_from": "Alexandria"}, {"formula": "Sc2Cu7Zn3", "space_group": "Cm", "share_of_atoms": 0.036, "formation_energy_eV_per_atom": -0.251, "structure_is_from": "our own calculations"}], "energy_above_that_mixture_meV_per_atom": 17}, "notes_on_the_results": {"notes": ["The relaxed crystal is itself among the listed phases, one from Alexandria.", "No lower state came from starting with parallel or opposed spins."]}, "run_times": {"relaxation_and_ground_state": ["The learned potential PET-MAD, first guess at the structure, which DFT may not use (7 atoms): 13 s on 4 vCPUs (AMD EPYC).", "r²SCAN single point, 10 runs: from 7 s (7 atoms, 7×7×7 k-mesh, light settings) to 32 s (14 atoms, 160 k-points, spin-polarised, light settings) on 4 vCPUs (AMD EPYC), summing to 2.0 min.", "r²SCAN single point (14 atoms, 180 k-points, spin-polarised, light settings): 14 s on 16 vCPUs (AMD EPYC).", "r²SCAN relaxation (7 atoms, 360 k-points, 6 steps): 14 s on 4 vCPUs (AMD EPYC).", "r²SCAN single point with band energies (7 atoms, 8×8×8 k-mesh, bands at 195 k-points): 18 s on 4 vCPUs (AMD EPYC).", "Together these used 15 vCPU-minutes."]}}